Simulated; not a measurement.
{"formula": "AgCu2TaS4", "space_group": "I-42m", "property": "orbital make-up of the electronic states", "method": {"name": "r²SCAN, with Löwdin's projections of the states", "program": "our DFT code", "known_error": "In our tests on 61 crystals, our DFT code and VASP agreed within 0.05 eV on a centre and 1 point on a share nine times in ten, but another choice of orbitals often changes a share by 10 to 60% of itself, and typically moves a centre by 0.1 eV, or by 0.3 for an early metal's d and 0.7 for a metal's p."}, "notes": ["Our DFT code projects the states on free atoms' orbitals, made orthogonal by Löwdin's method, and our own script averages over energy, so counts and shares are approximate.", "A shell's centre is the mean energy of the middle 80% of its filled states, over all its element's atoms, and its marks are the means around their 10% and 90% points. Its count includes its share of the bonds, so a formally empty shell has one too.", "Energies are from the valence-band top, and states are counted down to −12 eV, or −17 for Ta 5d and S 3p. A shell may have gaps between its marks, so its centre is a mean and needn't be a level. Weight in a distant band can pull a mark far out, and the centre too.", "The shares of the highest filled and the lowest empty state are means over any states that are degenerate with them. Those within 0.3 eV can differ, since a flatter band nearby can outweigh that state.", "The rest of the states lies in shells that aren't named, such as most elements' outer s, or in no orbital, as between the atoms. Most metals' empty p shells aren't projected on, so their neighbours' counts and shares take in part of that weight.", "These states are calculated without spin–orbit coupling, which would split Ta 5d.", "The remaining notes are on the crystal's structure and ground state.", "r²SCAN puts Cu's and Ag's filled d levels too high, so such a compound's gap is typically 0.6 to 1.1 eV too narrow, and can close."], "structure": {"cell": {"a": 5.538, "c": 10.499}, "sites": [["Ag", "2a", 0, 0, 0], ["Cu", "4d", 0, 0.5, 0.25], ["Ta", "2b", 0, 0, 0.5], ["S", "8i", 0.2318, 0.2318, 0.3657]], "relaxed_in": "r²SCAN", "starting_structure": "a calculated one from the Alexandria database"}, "values": {"filled_shells": {"Ag 4d": {"electrons_per_atom": 9.8, "centre_eV": -3.61, "lower_mark_eV": -5.0, "upper_mark_eV": -1.9}, "Cu 3d": {"electrons_per_atom": 9.7, "centre_eV": -1.78, "lower_mark_eV": -3.8, "upper_mark_eV": -0.6}, "Ta 5d": {"electrons_per_atom": 3.6, "centre_eV": null, "lower_mark_eV": null, "upper_mark_eV": -0.9}, "S 3p": {"electrons_per_atom": 4.8, "centre_eV": -3.84, "lower_mark_eV": -5.4, "upper_mark_eV": -0.8}}, "shares_within_0.3_eV_of_the_valence_band_top_percent": {"Cu 3d": 46, "S 3p": 44, "Ag 4d": 4, "Ta 5d": 2, "the rest": 3}, "shares_within_0.3_eV_of_the_conduction_band_bottom_percent": {"Ta 5d": 72, "S 3p": 8, "Cu 3d": 3, "the rest": 18}, "shares_of_the_highest_filled_state_percent": {"S 3p": 52, "Cu 3d": 39, "Ag 4d": 6, "the rest": 3}, "shares_of_the_lowest_empty_state_percent": {"Ta 5d": 77, "S 3p": 2, "Cu 3d": 1, "the rest": 19}}, "ground_state": {"method": "r²SCAN", "program": "our DFT code", "energy_above_hull_meV_per_atom": 48, "magnetic_order": "none"}, "notes_on_the_results": {"notes": ["Part of Ta 5d lies far down, among the s bands, which pull its lower mark down to −9.3 eV, and can pull its centre too, which comes out at −3.51 eV, so neither is given as a value."]}, "run_times": {"this_property": ["Our DFT code, r²SCAN single point with density of states (8 atoms, 6×6×6 k-mesh, 12×12×12 k-mesh for the density of states): 27 s on 16 vCPUs (Intel Xeon)."]}}